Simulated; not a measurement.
{"formula": "CoPt9Ga2", "space_group": "P4/mmm", "property": "magnetocrystalline anisotropy and orbital moments", "method": {"name": "r²SCAN with spin–orbit coupling, in the projected form, by second variation, summed by tetrahedra", "program": "dft", "known_error": "On 20 ferromagnetic metals in our tests, given their measured structures and orders, it had the measured easy direction for 16 and the anisotropy constant within a factor of two for 10, but another order can reverse its sign. r²SCAN has no unique form for spins that can tilt. On 60 random magnets with small cells, in the DFT code but with smearing, older PAW data and coarser k-meshes, the spin–orbit part in its multicollinear form, which we trust less, differed from the projected form's by a median of 21%, and had the other sign for 6. In the projected form, second variation came within 10% of self-consistent runs for 56 of the 58 of those that had both."}, "notes": ["The anisotropy field is 2K/M, the magnetic hardness is √(K/μ₀M²), and the bound on the energy product is for a coercivity as large as that field.", "With so heavy an element, second variation can be a third off a self-consistent result.", "The anisotropy is for 0 K, and includes the dipolar energy. We haven't tested the orbital moments against measurements.", "An element's sites are numbered as they come in the structure.", "The remaining notes are on the crystal's structure and ground state.", "r²SCAN puts the magnetic metals Cr, Fe and Co too low in energy beside many of their compounds, so one that has been made can seem unstable, most of all where that element is among its competing phases.", "r²SCAN can give a metal moments that are too large, or that the real one lacks, and can choose the wrong order."], "values": {"anisotropy_constant_MJ_per_m3": 0.35, "anisotropy_energy_meV_per_magnetic_atom": 0.39, "easy_axis": "c", "direction_is_clear_of_the_k_point_error": true, "anisotropy_field_T": 3.7, "magnetic_hardness_parameter": 2.79, "bound_on_the_energy_product_kJ_per_m3": 11, "spin_magnetisation_T": 0.24, "orbital_moments_μB": {"spins along c": {"Co": 0.05, "Pt1": 0.08, "Pt2": 0.002, "Pt3": 0.015, "Pt4": 0.027}, "spins along a": {"Co": 0.047, "Pt1": 0.039, "Pt2": 0.009, "Pt3": 0.017, "Pt4": 0.03}}}, "structure": {"cell": {"a": 3.894, "c": 11.711}, "sites": [["Co", "1a", 0, 0, 0], ["Pt", "1c", 0.5, 0.5, 0], ["Pt", "2e", 0, 0.5, 0.5], ["Pt", "2h", 0.5, 0.5, 0.3324], ["Pt", "4i", 0, 0.5, 0.1639], ["Ga", "2g", 0, 0, 0.3329]], "relaxed_in": "r²SCAN", "starting_structure": "a calculated one from the Alexandria database"}, "ground_state": {"method": "r²SCAN", "program": "dft", "energy_above_hull_meV_per_atom": 23, "magnetic_order": "ferromagnetic"}, "notes_on_the_results": {"notes": ["Spin–orbit coupling is added to the collinear state by second variation. In r²SCAN the spin moments within atomic spheres are Co 2.41, Pt1 0.22, Pt2 0.07, Pt3 0.11, Pt4 0.18 μB.", "The easy axis is c. Spins at right angles to it, along a, cost 0.385 meV per magnetic atom more, so K = 0.347 MJ/m³, to within about 0.107 from the k-points and how they are summed.", "In meV per magnetic atom, the energy along a less that along c is made of +0.57 from spin–orbit coupling in second variation with smearing, −0.16 from removing the smearing and −0.03 from the dipolar fields between the atoms (without a sample's shape). Half the change in each element's spin–orbit energy is Co −0.03, Pt +0.60, Ga −0.01. That splits what two elements cause together equally between them, and would add up to the first part if second order were exact.", "Orbital moments are means over a site's atoms, projected on orthogonalised (Löwdin) atomic orbitals, in second variation, and positive where parallel to the atom's spin.", "The dipolar part is summed over the spin density of the run without spin–orbit coupling. It leaves out each atom's field on itself, taking an atom to be all the points that lie nearest to it.", "In its projected form, r²SCAN sees the spin density only along the direction that is being tested, so a tilt of the spins away from that direction has no exchange field.", "The finest k-mesh has 5,400 points. The directions' energies are summed on it by tetrahedra, which have no smearing but converge more slowly with the k-mesh. The density, the spin and orbital moments and the elements' shares have a Gaussian smearing of 0.1 eV. The PAW data and the cutoff, of 627 eV, are the defaults of the DFT code."]}, "run_times": {"this_property": ["r²SCAN single point (12 atoms, 200 k-points, spin-polarised): 43 s on 4 vCPUs (Intel Xeon).", "NumPy and SciPy, dipolar sum over the spin density: 9 s on 4 vCPUs (Intel Xeon).", "r²SCAN single point with force-theorem magnetic anisotropy, continued from the converged state, 2 runs (12 atoms, 200 k-points, spin-polarised): 5.8 min (1,600-point k-mesh for the non-self-consistent bands) and 13 min (5,400-point k-mesh for the non-self-consistent bands) on 4 vCPUs (Intel Xeon).", "Together these used 78 vCPU-minutes."]}}